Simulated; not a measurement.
{"formula": "Bi2WO6", "space_group": "Pca2_1", "property": "point defect", "of": {"defect": "Cr on W's site"}, "method": {"name": "HSE06 supercell at one k-point, with the atoms held where r²SCAN left them after a search in PBEsol, and corrected for its size", "program": "VASP 6.6.1, with our DFT code for the band gap and the permittivities, and pydefect 0.10.1 for the correction", "known_error": "Twelve levels of V to Ni in five semiconductors, none an oxide or halide, lay 0.2 eV too near the valence band on average and up to 0.75."}, "notes": ["Charges from +2 to −4 were calculated, in a supercell of 144 atoms whose images lie 11.0 Å apart. There, at one mean-value k-point, away from Γ, VASP relaxed 36 defect structures with PBEsol, and then, with r²SCAN, the best at each charge that the defect held. A relaxation stops, often at its first step in the second functional, once it is predicted to gain under 4 meV more in the first or 8 meV in the second, and that gain is counted. One that runs out of steps may have up to 50 meV left. The size correction (after Kumagai and Oba) uses a static permittivity of 34 to 49 by axis.", "An electron that might trap itself beside it wasn't sought. Only the nearest neighbours are listed, so longer bonds may be left out."], "caution": "Some of these results are doubtful; see the notes after them.", "values": {"host_band_gap_eV": 3.35, "stable_charges": null, "transition_levels": [{"charges": "+1/0", "above_valence_band_eV": null, "below_conduction_band_eV": null}, {"charges": "0/-1", "above_valence_band_eV": 1.52, "below_conduction_band_eV": 1.83}, {"charges": "-1/-2", "above_valence_band_eV": 1.61, "below_conduction_band_eV": 1.74}, {"charges": "-2/-3", "above_valence_band_eV": 1.65, "below_conduction_band_eV": 1.7}, {"charges": "-3/-4", "above_valence_band_eV": null, "below_conduction_band_eV": null}]}, "structure": {"cell": {"a": 5.48, "b": 16.569, "c": 5.5}, "sites": [["Bi", "4a", 0.0228, 0.0768, 0], ["Bi", "4a", 0.0242, 0.5768, 0.4917], ["W", "4a", -0.0042, 0.7503, 0.0297], ["O", "4a", 0.0701, 0.1422, 0.6092], ["O", "4a", 0.0755, 0.643, 0.0977], ["O", "4a", 0.2149, 0.7694, 0.7952], ["O", "4a", 0.2283, 0.2688, 0.8498], ["O", "4a", 0.2356, 1.0003, 0.2863], ["O", "4a", 0.2352, 0.5005, 0.7766]], "relaxed_in": "r²SCAN", "starting_structure": "a measured one from the Crystallography Open Database"}, "ground_state": {"method": "r²SCAN", "program": "our DFT code", "energy_above_hull_meV_per_atom": 0, "magnetic_order": "none"}, "notes_on_the_results": {"notes": ["VASP then ran HSE06 on seven of the defect's structures and on the perfect cell, with the atoms held. Those are the states that were stable in r²SCAN or might become so, with any other spin that lay lowest in PBEsol but that neither of the two could hold, and the hybrid hasn't tested any other charge. The valence-band top is the perfect cell's highest level, moved by r²SCAN's step from its k-point to the true top, and the gap of 3.4 eV is HSE06's by our DFT code. These values leave out spin–orbit coupling, which narrows the ground state's gap by 0.03 eV.", "The study in r²SCAN has these doubts. A hole traps itself beside it by 0.43 eV, and in the perfect crystal by 0.32 eV, so the defect hardly binds it, and the energy and levels at a charge of +1 aren't counted. The hybrid ran only on its structures, so a level beside a charge of +1 isn't settled here either.", "A carrier that is widely spread in r²SCAN isn't shown to be localised in the hybrid. In so small a cell its exchange with itself and the size correction then make its level too deep, so that isn't settled.", "As the Fermi level rises through the gap, the defect's charge seems to go from +1 to 0, then −1, then −2, then −3, then −4. (+1/0) isn't settled, and came out 0.45 eV above the valence-band top and 2.91 eV below the conduction-band bottom. (0/−1) lies 1.52 eV above the valence-band top and 1.83 eV below the conduction-band bottom. (−1/−2) lies 1.61 eV above the valence-band top and 1.74 eV below the conduction-band bottom. (−2/−3) lies 1.65 eV above the valence-band top and 1.70 eV below the conduction-band bottom. (−3/−4) isn't settled, and came out 2.95 eV above the valence-band top and 0.40 eV below the conduction-band bottom.", "Counting from the valence-band top, the study from r²SCAN's energies, in the same gap, has (+1/0) at 0.43 eV; (0/−1) at 1.90 eV; (−1/−2) at 2.02 eV; (−2/−3) at 2.12 eV; (−3/−4) at 3.11 eV. That study's energy at a charge of +1 isn't plain r²SCAN's, whose self-interaction tends to spread a carrier. The trapped hole's energy is taken from its orbital, as calculated in the same structure without that carrier. Not all of that study's levels are settled.", "At a charge of 0, it has 4 O at 1.66 to 1.70 Å, where W had 6 O at 1.79 to 2.18 Å (of which 2 O are now 2.42 to 2.47 Å away). At a charge of −1, with one unpaired electron and 80% of the atoms' spin on one Cr, it has 6 O at 1.74 to 2.29 Å, where W had 6 O at 1.79 to 2.18 Å. At a charge of +1, with one unpaired electron and 78% of the atoms' spin on two O, it has 4 O at 1.66 Å, where W had 6 O at 1.79 to 2.18 Å (of which 2 O are now 2.52 to 2.87 Å away), and lies 0.3 Å off the site. At a charge of −2, with two unpaired electrons and 91% of the atoms' spin on one Cr, it has 6 O at 1.76 to 2.22 Å, where W had 6 O at 1.79 to 2.18 Å. At a charge of −3, with three unpaired electrons and 93% of the atoms' spin on one Cr, it has 6 O at 1.96 to 2.04 Å, where W had 6 O at 1.79 to 2.18 Å.", "At a charge of +2, HSE06 leaves a force of 1.0 eV/Å, net of any in the perfect cell, on an atom of a localised state that misses being stable by 0.13 eV, so that state might gain up to some tenths of an eV by relaxing. With self-interaction taken out, the study in r²SCAN traps a hole 0.43 eV from the valence-band top, at a charge of +1. Methods can differ by half an eV or more on such a carrier, even on one structure.", "At a charge of −2 and −4 at least one starting structure didn't settle, or rearranged the whole cell, and is left out. Where Cr has a partly filled d or f shell, its levels are less sure, since its structures and spins come from semilocal functionals, and a hybrid too can misplace such a shell.", "The charges −1 and −2 are stable by 0.05 eV at most, which is within this method's error, so they may not all be stable. In such a compound of Bi and W, HSE06's gap may be too wide as well as too narrow, and the levels' depths err with it.", "The remaining notes are on the crystal's structure and ground state.", "Without spin–orbit coupling, a wide gap in r²SCAN of an oxide of Bi is typically within about 10% of the measured edge of absorption."]}, "run_times": {"this_property": ["Our DFT code, r²SCAN single point (36 atoms, 18 k-points): 54 s on 4 vCPUs (Intel Xeon Platinum 8488C).", "Our DFT code, HSE06 single point with band energies (36 atoms, 18 k-points, bands at 1 k-point): 3.6 min on 16 vCPUs (AMD EPYC).", "Our DFT code, r²SCAN single point with band energies (36 atoms, 36 k-points, bands at 4 k-points): 41 s on 4 vCPUs (AMD EPYC).", "Our DFT code, r²SCAN DFPT Γ-point phonons, permittivity and Born charges with their ground state (36 atoms, 32 k-points, further k-points of its own for the field's response): 10 s on one H100 GPU.", "pydefect, finite-size charge corrections, 48 runs: 2 to 18 s each on 4 vCPUs, summing to 2.8 min.", "Its runs, timed or not, include those on the perfect crystal, and the semilocal search for the defect's structures."]}}